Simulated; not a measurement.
{"title": "Electromigration barriers: the Ni adatom on Ni2Al3(10-10)", "crystal": {"formula": "Ni2Al3", "structure": "D513", "space group": "P-3m1 (164)", "r²SCAN conventional cell's edges in Å, and its angles": [4.006, 4.006, 4.866, 90.0, 90.0, 120.0]}, "face": "An ideal cut, bare and relaxed, with no search for a reconstruction or segregation. It has Al outermost. Of this plane's 3 ideal cuts it's the lowest in r²SCAN, at the exact composition. Those cuts are all between whole layers. A face with only part of its top layer wasn't among them, and can be lower.", "method": "Plane-wave PAW DFT, in a periodic slab of 104 atoms, 8.0 Å thick, with its lowest layers held, about 15 Å of vacuum and a dipole correction, at the perfect crystal's lattice at 0 K, with no spin–orbit coupling or zero-point energy. The learned potential PET-MAD proposed the starting structures, and gives none of the values. Structures and vibrations are r²SCAN's, without spin, with 0.25 eV of Gaussian smearing and k-points about 0.25 Å⁻¹ apart. Energies are single points on an interpolated mesh that is twice as fine, extrapolated from 0.15 eV of smearing to none, each with a search for lower electronic and magnetic states at 0.39 Å⁻¹. PBEsol and RPBE take those structures, scaled to their own volumes of the crystal. The smooth cutoff's middle is 480 eV in r²SCAN and 360 eV in the others. The vibrations of the saddle of hop 3 and the saddle of hop 4 were run separately, in 14 minutes on an H100, and aren't among its listed runs.", "lab_check": "This method missed its lab check. The main method differed from 11 measured barriers of a metal's own adatom, on faces of Al, Cu, Ir, Rh and W, by 22% on average (9 too high), and gave no value for 1 more. Our limit for passing is 20%. Vacancies, formation energies and compounds' faces are unchecked.", "our_tests": "In r²SCAN, on pure metals, larger slabs moved 47 defects' easiest barriers on average by 5% of their mean size (0.29 eV at most, and 8 by over 10%), their formation energies by 10% (0.22 eV, and 22), and 39 activation energies by 4% (0.28 eV, and 7). Denser k-points moved barriers and activation energies by under 1% on average, and δD's prefactor by up to twofold. Compounds' faces weren't tested so. A search can miss a lower form or route. ", "about": "As this defect travels it carries 1 Ni atom with it. A migration barrier is the highest saddle of the lowest route found on which the defect advances without end, over the lowest form that has the same atoms, which needn't lie on that route. How much it carries depends on its number too, so the activation energy adds its formation energy, with atoms taken from or given to the bulk. That is an effective energy at 300 °C, with the chemical potentials that the bulk's single defects set at the exact composition. δD is its number per area in equilibrium, with its vibrations' entropy, times its diffusion coefficient and an atom's volume, on a terrace with no steps or thermal expansion. Neither δD nor the activation energy is given where it forms for under 0.15 eV in this slab, since a face with so cheap a defect wouldn't stay as it was cut. Rates are from classical harmonic transition-state theory, with the forms in equilibrium with each other, and are poor for barriers under about 0.15 eV. All methods use r²SCAN's vibrations of all the free atoms, in which any mode under 1.0 THz counts as that, but for a saddle's unstable one. Diffusion is that of a walk on the listed hops. A hop with no prefactor of its own takes that of r²SCAN's limiting one, and a form with no vibrations of its own takes the entropy of r²SCAN's lowest. The walk's count of parallel paths can be threefold off. The temperatures stand for a working chip, an accelerated test and the hottest step in making its wiring, at zero pressure. The current's force isn't calculated here. Lengths are in Å, volumes in Å³, charges in e and moments in μB. Directions have three indices. Bader charges are rough, and are left out where the program found their basins unstable.", "search": {"about": "The potential tried the extra atom's hops, alone and in exchange with a neighbour. The defect could have at most two further misplaced atoms or empty sites, within about 5 Å, and no deeper than 1.6 Å. It sought no saddle over 7 eV. r²SCAN screened the likely hops by single points, and refined the lowest routes by climbing-image elastic bands.", "on the potential": {"forms": 6, "elastic bands": 57}, "in r²SCAN": {"single points": 12, "relaxations": 5, "elastic bands": 6}}, "supercell": [[8.012, -9.7328, 0.0], [8.012, 9.7328, 0.0], [0.0, 0.0, 23.0]], "top layers of the clean face, in r²SCAN": {"Al": {"mean Bader charge": 1.42}, "Ni": {"mean Bader charge": -2.94}}, "forms, with energies over each method's lowest": [{"form": 1, "energy, eV": {"r²SCAN": 0.0, "PBEsol": 0.0, "RPBE": 0.0}, "in r²SCAN": {"parts": [{"part": "Ni adatom", "height over the top": -0.22, "straight beneath": "no atom", "neighbours": {"Al": "1 at 2.29, 1 at 2.34, 2 at 2.35, 1 at 2.47", "Ni": "1 at 2.67, 2 at 2.74"}, "Bader charge": -1.88}], "structure": {"elements, in order": "Al24Ni16Al40Ni25", "positions": [[2.003, 1.7115, 6.5], [0.0, 0.0, 7.6564], [10.015, -6.5778, 8.8129], [6.009, -3.1549, 6.5], [4.006, -4.8664, 7.6564], [6.009, -1.7114, 8.8129], [6.009, 1.7115, 6.5], [4.006, 0.0, 7.6564], [6.009, 3.155, 8.8129], [6.009, 6.5779, 6.5], [4.006, 4.8664, 7.6564], [14.021, -1.7114, 8.8129], [10.015, -3.1549, 6.5], [8.012, -4.8664, 7.6564], [10.015, -1.7114, 8.8129], [10.015, 1.7115, 6.5], [8.012, 0.0, 7.6564], [10.015, 3.155, 8.8129], [10.015, 6.5779, 6.5], [8.012, 4.8664, 7.6564], [2.003, -1.7114, 8.8129], [14.021, 1.7115, 6.5], [12.018, 0.0, 7.6564], [6.009, -6.5778, 8.8129], [10.015, -5.5775, 6.5], [2.003, 0.7111, 8.8129], [6.009, -0.7111, 6.5], [6.009, -4.1553, 8.8129], [6.009, 4.1553, 6.5], [6.009, 0.7111, 8.8129], [14.021, -0.7111, 6.5], [6.009, 5.5775, 8.8129], [10.015, -0.7111, 6.5], [10.015, -4.1553, 8.8129], [10.015, 4.1553, 6.5], [10.015, 0.7111, 8.8129], [2.003, -0.7111, 6.5], [10.015, 5.5775, 8.8129], [6.009, -5.5775, 6.5], [14.021, 0.7111, 8.8129], [8.0106, -8.036, 9.9499], [1.9973, -0.0004, 11.135], [8.0124, -6.5947, 12.2166], [1.9321, 1.7053, 13.4723], [8.0181, 9.3419, 14.519], [4.006, -3.157, 9.9747], [6.0107, -4.8674, 11.1351], [4.0058, -1.7135, 12.2999], [6.0197, -3.14, 13.4229], [12.0177, 4.527, 14.5149], [4.006, 1.6961, 9.9166], [6.0147, -0.0005, 11.135], [4.0059, 3.179, 12.126], [6.08, 1.7053, 13.4722], [4.0059, -0.0102, 14.5221], [12.018, -3.1604, 9.9426], [6.0123, 4.878, 11.1347], [12.0181, -1.7141, 12.2063], [6.0054, 6.6138, 13.4305], [4.006, 4.7754, 14.56], [8.0139, -3.1725, 9.9383], [10.0117, -4.8549, 11.1347], [8.0253, -1.7351, 12.1945], [10.0188, -3.119, 13.4302], [8.011, -5.1536, 14.5102], [8.0134, 1.6968, 9.9499], [10.0148, 0.009, 11.1324], [8.0116, 3.138, 12.2167], [10.0188, 1.7367, 13.4246], [8.0058, -0.3913, 14.519], [8.0101, 6.5604, 9.9383], [10.0131, 4.8654, 11.135], [7.9985, 7.998, 12.1945], [10.004, 6.5927, 13.4229], [8.0127, 4.579, 14.5103], [12.018, 1.6995, 9.9478], [14.0212, 0.0092, 11.1325], [12.0178, 3.1392, 12.2107], [14.0171, 1.737, 13.4243], [12.0179, -0.3191, 14.5151], [8.0123, -5.5867, 9.9531], [8.0123, -9.0184, 12.3164], [10.0372, -5.5719, 13.4812], [4.006, -0.7148, 9.9686], [4.0059, -4.1508, 12.3074], [6.0067, -0.7296, 13.4346], [4.006, 4.1597, 9.9402], [4.006, 0.7338, 12.2538], [5.9866, 4.1609, 13.4812], [12.018, -0.714, 9.9443], [12.018, -4.1219, 12.285], [14.0196, -0.6919, 13.4481], [8.0138, -0.718, 9.9499], [8.0241, -4.1559, 12.2987], [10.0163, -0.6922, 13.4481], [8.0117, 4.1461, 9.9531], [8.0118, 0.7142, 12.3163], [10.012, 4.166, 13.4529], [8.0101, 9.0149, 9.9499], [7.9997, 5.5769, 12.2988], [2.0051, -0.7297, 13.4346], [12.018, 4.1527, 9.9527], [12.0179, 0.7199, 12.2956], [6.0116, -5.5667, 13.4529], [4.0062, 2.4517, 14.2964]]}}}, {"form": 2, "energy, eV": {"r²SCAN": 0.75, "PBEsol": 0.67, "RPBE": 0.42}, "in r²SCAN": {"parts": [{"part": "Ni adatom", "height over the top": 0.71, "straight beneath": "Al, 2.2 down", "neighbours": {"Al": "1 at 2.25, 4 at 2.48", "Ni": "2 at 2.98"}}], "other atoms far off any site, with that distance": [["Al", 1.32], ["Al", 1.32], ["Al", 0.62], ["Al", 0.62]]}}, {"form": 3, "energy, eV": {"r²SCAN": 0.91, "PBEsol": 0.91, "RPBE": 0.61}, "in r²SCAN": {"parts": [{"part": "Ni adatom", "height over the top": 0.84, "straight beneath": "no atom", "neighbours": {"Al": "1 at 2.28, 1 at 2.29, 1 at 2.50, 1 at 2.52", "Ni": "1 at 2.67"}}], "other atoms far off any site, with that distance": [["Al", 1.66]]}}, {"form": 4, "energy, eV": {"r²SCAN": 0.98, "RPBE": 0.8}, "in r²SCAN": {"parts": [{"part": "Ni adatom", "height over the top": 0.98, "straight beneath": "Al, 4.3 down", "neighbours": {"Al": "2 at 2.34, 1 at 2.36", "Ni": "1 at 2.38"}}]}}, {"form": 5, "energy, eV": {"r²SCAN": 1.12, "PBEsol": 1.14, "RPBE": 0.92}, "in r²SCAN": {"parts": [{"part": "Ni adatom", "height over the top": 0.9, "straight beneath": "Al, 6.6 down", "neighbours": {"Ni": "1 at 2.27", "Al": "2 at 2.43, 1 at 2.46"}}]}}], "hops, with energies likewise": [{"hop": 1, "from form": 2, "to form": 3, "moves": ["Al goes 1.26 Å, from off the sites to Al's site"], "saddle, eV": {"r²SCAN": 0.96, "PBEsol": 0.9, "RPBE": 0.63}}, {"hop": 2, "from form": 2, "to form": 1, "moves": ["Ni goes 2.31 Å", "Al goes 1.53 Å, from off the sites to Al's site", "Al goes 1.34 Å, from off the sites to Al's site"], "saddle, eV": {"r²SCAN": 1.2, "PBEsol": 1.15, "RPBE": 0.9}, "r²SCAN Vineyard prefactor from form 1, THz": 67.0}, {"hop": 3, "from form": 4, "to form": 3, "moves": ["Al goes 1.64 Å, from Al's site to off the sites"], "saddle, eV": {"r²SCAN": 1.23, "PBEsol": 1.21, "RPBE": 0.92}, "r²SCAN Vineyard prefactor from form 1, THz": 31.0}, {"hop": 4, "from form": 2, "to form": 5, "moves": ["Ni goes 1.54 Å", "Al goes 1.17 Å, from off the sites to Al's site", "Al goes 1.17 Å, from off the sites to Al's site"], "saddle, eV": {"r²SCAN": 1.26, "PBEsol": 1.18, "RPBE": 0.96}, "r²SCAN Vineyard prefactor from form 1, THz": 200.0}, {"hop": 5, "from form": 5, "to form": 4, "moves": ["Ni goes 2.03 Å"], "saddle, eV": {"r²SCAN": 1.32, "PBEsol": 1.38}, "r²SCAN Vineyard prefactor from form 1, THz": 9.3}], "directions": {"along [010]": {"the hops in one period of r²SCAN's route, each in some orientation and sense": [2, 2], "limiting hop": {"r²SCAN": 2, "PBEsol": 2, "RPBE": 2}, "migration barrier, eV": {"r²SCAN": 1.2, "PBEsol": 1.15, "RPBE": 0.9, "spread": "0.31 eV, or 28% of their mean size"}, "activation energy, with its formation, eV": {"r²SCAN": 2.3, "PBEsol": 2.21, "RPBE": 1.77, "spread": "0.54 eV, or 26% of their mean size"}, "rates": {"r²SCAN unstable mode, i THz": 1.3, "r²SCAN Vineyard prefactor from form 1, in the fixed cell, THz": 67.0, "modes too soft to be harmonic, which count as 1.0 THz, with a slightly unstable one negative": [0.7], "log10 of the passages over one such saddle each way, per second, over the number of defects in the lowest form": {"100 °C": {"r²SCAN": -2.4, "PBEsol": -1.7, "RPBE": 1.7, "spread": 4.1}, "300 °C": {"r²SCAN": 3.3, "PBEsol": 3.7, "RPBE": 5.9, "spread": 2.6}, "400 °C": {"r²SCAN": 4.8, "PBEsol": 5.2, "RPBE": 7.1, "spread": 2.3}}}, "log10 of the defect's own diffusion coefficient at 300 °C, in cm²/s": {"r²SCAN": -11.8, "PBEsol": -11.4, "RPBE": -9.2}, "log10 of δD, in cm³/s": {"100 °C": {"r²SCAN": -39.9, "PBEsol": -38.6, "RPBE": -32.6, "spread": 7.3}, "300 °C": {"r²SCAN": -29.0, "PBEsol": -28.2, "RPBE": -24.3, "spread": 4.7}, "400 °C": {"r²SCAN": -26.0, "PBEsol": -25.3, "RPBE": -22.0, "spread": 4.0}}, "limiting saddle, in r²SCAN": {"moving atoms": [{"element": "Ni", "off the straight line": 0.41, "neighbours": {"Al": "1 at 2.27, 1 at 2.32, 1 at 2.38", "Ni": "1 at 2.77"}, "Bader charge": -1.29}, {"element": "Al", "off the straight line": 0.15, "neighbours": {"Ni": "2 at 2.32, 1 at 2.40, 1 at 2.88", "Al": "1 at 2.64"}, "Bader charge": 1.48}, {"element": "Al", "off the straight line": 0.03, "neighbours": {"Ni": "1 at 2.30, 1 at 2.32, 1 at 2.51", "Al": "1 at 2.69"}, "Bader charge": 1.22}], "structure": {"elements, in order": "Al24Ni16Al40Ni25", "positions": [[2.003, 1.7115, 6.5], [0.0, 0.0, 7.6564], [10.015, -6.5778, 8.8129], [6.009, -3.1549, 6.5], [4.006, -4.8664, 7.6564], [6.009, -1.7114, 8.8129], [6.009, 1.7115, 6.5], [4.006, 0.0, 7.6564], [6.009, 3.155, 8.8129], [6.009, 6.5779, 6.5], [4.006, 4.8664, 7.6564], [14.021, -1.7114, 8.8129], [10.015, -3.1549, 6.5], [8.012, -4.8664, 7.6564], [10.015, -1.7114, 8.8129], [10.015, 1.7115, 6.5], [8.012, 0.0, 7.6564], [10.015, 3.155, 8.8129], [10.015, 6.5779, 6.5], [8.012, 4.8664, 7.6564], [2.003, -1.7114, 8.8129], [14.021, 1.7115, 6.5], [12.018, 0.0, 7.6564], [6.009, -6.5778, 8.8129], [10.015, -5.5775, 6.5], [2.003, 0.7111, 8.8129], [6.009, -0.7111, 6.5], [6.009, -4.1553, 8.8129], [6.009, 4.1553, 6.5], [6.009, 0.7111, 8.8129], [14.021, -0.7111, 6.5], [6.009, 5.5775, 8.8129], [10.015, -0.7111, 6.5], [10.015, -4.1553, 8.8129], [10.015, 4.1553, 6.5], [10.015, 0.7111, 8.8129], [2.003, -0.7111, 6.5], [10.015, 5.5775, 8.8129], [6.009, -5.5775, 6.5], [14.021, 0.7111, 8.8129], [8.014, -8.0322, 9.9251], [1.9998, -0.0622, 11.1043], [7.9646, -6.5667, 12.1706], [1.9668, 1.7514, 13.1707], [8.0695, 9.6246, 14.5083], [4.0053, -3.1508, 9.9892], [6.0066, -4.8342, 11.138], [4.0155, -1.6889, 12.3601], [6.0331, -3.1055, 13.4503], [12.0261, 4.5499, 14.5231], [4.0025, 1.69, 9.9009], [6.0252, -0.0178, 11.1321], [4.0453, 3.1522, 12.1018], [6.0424, 1.7693, 13.391], [3.9443, 0.3602, 14.5952], [12.0128, -3.1687, 9.9835], [6.006, 4.9073, 11.1296], [12.0109, -1.7311, 12.2471], [6.0001, 6.6136, 13.4442], [4.0873, 3.7897, 14.6678], [8.0178, -3.1643, 9.9601], [10.0182, -4.8579, 11.1514], [8.0171, -1.7145, 12.2259], [10.0121, -3.136, 13.4516], [8.052, -5.3038, 14.5459], [8.0114, 1.7013, 9.9498], [10.0181, 0.0013, 11.1393], [8.0254, 3.1612, 12.2073], [10.0181, 1.7497, 13.4264], [7.9688, -0.3253, 14.5167], [8.0137, 6.5756, 9.9598], [10.0202, 4.8828, 11.1378], [8.0011, 8.0268, 12.2695], [10.0042, 6.6177, 13.4264], [7.9951, 4.5753, 14.5067], [12.0166, 1.699, 9.9535], [14.0027, -0.0102, 11.1325], [12.0203, 3.1552, 12.2136], [14.0151, 1.7552, 13.424], [12.0231, -0.2945, 14.5224], [8.0105, -5.573, 9.9444], [7.9895, -9.0034, 12.2252], [4.0146, -0.7276, 9.9557], [4.0113, -4.1299, 12.3163], [5.9412, -0.6303, 13.4758], [4.0067, 4.162, 9.9303], [4.0139, 0.7273, 12.1949], [6.0054, 4.1792, 13.4233], [12.0141, -0.7251, 9.9547], [12.0169, -4.172, 12.4001], [14.0452, -0.6635, 13.4695], [8.0162, -0.7161, 9.9494], [8.0112, -4.1384, 12.3265], [10.004, -0.6833, 13.4673], [8.0133, 4.1554, 9.9473], [8.0234, 0.732, 12.2962], [10.0149, 4.1864, 13.4571], [8.0029, 9.013, 9.9476], [8.0125, 5.6031, 12.2911], [2.0285, -0.667, 13.4241], [12.0192, 4.1573, 9.9505], [12.0137, 0.7237, 12.3009], [6.0215, -5.5462, 13.455], [10.056, -5.5853, 13.4582], [10.5757, -7.572, 15.3194]]}}}, "across [010]": {"the hops in one period of r²SCAN's route, each in some orientation and sense": [5, 3, 1, 4], "limiting hop": {"r²SCAN": 5, "PBEsol": 5, "RPBE": 5}, "migration barrier, eV": {"r²SCAN": 1.32, "PBEsol": 1.38}, "form 1 isn't on this route, whose barrier from its own lowest form is, in eV": {"r²SCAN": 0.57, "PBEsol": 0.7, "RPBE": 0.68}, "activation energy, with its formation, eV": {"r²SCAN": 2.42, "PBEsol": 2.44, "RPBE": 1.97, "spread": "0.47 eV, or 21% of their mean size"}, "rates": {"r²SCAN unstable mode, i THz": 2.0, "r²SCAN Vineyard prefactor from form 1, in the fixed cell, THz": 9.3, "log10 of the passages over one such saddle each way, per second, over the number of defects in the lowest form": {"100 °C": {"r²SCAN": -4.9, "PBEsol": -5.6, "RPBE": -1.9, "spread": 3.7}, "300 °C": {"r²SCAN": 1.4, "PBEsol": 0.9, "RPBE": 3.3, "spread": 2.4}, "400 °C": {"r²SCAN": 3.1, "PBEsol": 2.7, "RPBE": 4.7, "spread": 2.0}}}, "log10 of the defect's own diffusion coefficient at 300 °C, in cm²/s": {"r²SCAN": -13.3, "PBEsol": -13.8, "RPBE": -11.3}, "log10 of δD, in cm³/s": {"100 °C": {"r²SCAN": -41.9, "PBEsol": -42.0, "RPBE": -35.7, "spread": 6.3}, "300 °C": {"r²SCAN": -30.5, "PBEsol": -30.6, "RPBE": -26.5, "spread": 4.1}, "400 °C": {"r²SCAN": -27.3, "PBEsol": -27.4, "RPBE": -23.9, "spread": 3.5}}, "limiting saddle, in r²SCAN": {"moving atoms": [{"element": "Ni", "off the straight line": 0.18, "neighbours": {"Ni": "1 at 2.27", "Al": "2 at 2.34"}, "Bader charge": -0.97}], "structure": {"elements, in order": "Al24Ni16Al40Ni25", "positions": [[2.003, 1.7115, 6.5], [0.0, 0.0, 7.6564], [10.015, -6.5778, 8.8129], [6.009, -3.1549, 6.5], [4.006, -4.8664, 7.6564], [6.009, -1.7114, 8.8129], [6.009, 1.7115, 6.5], [4.006, 0.0, 7.6564], [6.009, 3.155, 8.8129], [6.009, 6.5779, 6.5], [4.006, 4.8664, 7.6564], [14.021, -1.7114, 8.8129], [10.015, -3.1549, 6.5], [8.012, -4.8664, 7.6564], [10.015, -1.7114, 8.8129], [10.015, 1.7115, 6.5], [8.012, 0.0, 7.6564], [10.015, 3.155, 8.8129], [10.015, 6.5779, 6.5], [8.012, 4.8664, 7.6564], [2.003, -1.7114, 8.8129], [14.021, 1.7115, 6.5], [12.018, 0.0, 7.6564], [6.009, -6.5778, 8.8129], [10.015, -5.5775, 6.5], [2.003, 0.7111, 8.8129], [6.009, -0.7111, 6.5], [6.009, -4.1553, 8.8129], [6.009, 4.1553, 6.5], [6.009, 0.7111, 8.8129], [14.021, -0.7111, 6.5], [6.009, 5.5775, 8.8129], [10.015, -0.7111, 6.5], [10.015, -4.1553, 8.8129], [10.015, 4.1553, 6.5], [10.015, 0.7111, 8.8129], [2.003, -0.7111, 6.5], [10.015, 5.5775, 8.8129], [6.009, -5.5775, 6.5], [14.021, 0.7111, 8.8129], [8.0107, -8.0307, 9.9537], [2.003, 0.0071, 11.1345], [8.0112, -6.5827, 12.2295], [2.003, 1.7264, 13.4389], [8.0104, 9.4278, 14.5141], [4.0068, -3.1661, 9.9471], [6.0091, -4.8599, 11.1276], [4.0039, -1.7199, 12.2144], [6.0086, -3.116, 13.4089], [12.0237, 4.55, 14.5069], [4.0072, 1.7021, 9.9537], [6.0112, 0.0008, 11.1341], [4.0067, 3.1501, 12.2295], [6.0111, 1.7466, 13.4159], [4.0076, -0.3049, 14.5141], [12.0173, -3.1668, 9.9526], [6.0089, 4.8729, 11.1276], [12.0012, -1.7251, 12.2217], [6.0094, 6.6169, 13.4089], [4.0414, 4.6519, 14.5749], [8.0127, -3.1668, 9.9526], [10.015, -4.8518, 11.1135], [8.0288, -1.7251, 12.2217], [10.015, -3.1354, 13.4797], [7.9765, -5.081, 14.5748], [8.012, 1.6978, 9.9477], [10.015, 0.007, 11.1351], [8.0128, 3.1453, 12.2099], [10.015, 1.7466, 13.4196], [8.01, -0.304, 14.5152], [8.0112, 6.5668, 9.9471], [10.015, 4.8742, 11.1322], [8.014, 8.013, 12.2143], [10.015, 6.6101, 13.4188], [8.0062, 4.55, 14.5069], [12.0179, 1.6978, 9.9477], [14.0188, 0.0008, 11.1341], [12.0171, 3.1453, 12.2099], [14.0189, 1.7466, 13.4159], [12.02, -0.304, 14.5152], [8.0061, -5.5809, 9.9511], [8.0115, -9.0098, 12.2989], [10.015, -5.603, 13.368], [4.0061, -0.7153, 9.9506], [4.007, -4.1413, 12.294], [6.0097, -0.6858, 13.4525], [4.0119, 4.1519, 9.9511], [4.0065, 0.723, 12.2988], [6.0043, 4.1818, 13.4355], [12.0164, -0.7186, 9.9507], [12.0163, -4.1438, 12.3098], [14.0202, -0.6859, 13.4525], [8.0136, -0.7186, 9.9507], [8.0137, -4.1438, 12.3097], [10.015, -0.6869, 13.4601], [8.0125, 4.1493, 9.9477], [8.0134, 0.722, 12.2966], [10.015, 4.1794, 13.4493], [8.0118, 9.0175, 9.9506], [8.0109, 5.5916, 12.294], [2.003, -0.6938, 13.4556], [12.0174, 4.1493, 9.9477], [12.0166, 0.722, 12.2967], [6.0137, -5.5511, 13.4356], [2.003, 4.2184, 15.6338]]}}}}, "for reference, copper's adatom on (111), calculated alike": {"migration barrier, eV": {"r²SCAN": 0.05, "PBEsol": 0.05, "RPBE": 0.05}, "activation energy, with its formation, eV": {"r²SCAN": 0.94, "PBEsol": 0.99, "RPBE": 0.75}}, "doubts": ["Some of these results are doubtful; see the notes after them."], "notes_on_the_results": {"doubts": ["On the potential it also had a lower form that was too wide, deep or tangled to be followed.", "The search found other magnetic states, lower by up to 0.02 eV in r²SCAN. Their energies are used, but their structures weren't relaxed again. r²SCAN tends to overstate metals' magnetism."]}, "run_times": ["r²SCAN relaxation of the crystal, and its stresses in each functional, in the DFT code (5 atoms): 54 s on 16 vCPUs (AMD EPYC).", "r²SCAN relaxation of the clean face in the DFT code (13 atoms): 10 s on 16 vCPUs (AMD EPYC).", "r²SCAN relaxation, 5 runs (104 to 105 atoms): 22 to 90 s each on 16 vCPUs (AMD EPYC, AMD EPYC 9R45, Intel Xeon, Intel Xeon 6975P-C).", "r²SCAN single point, with a search for lower electronic states, in the DFT code, 9 runs (104 to 105 atoms): 327 to 1,338 s each on 16 vCPUs (AMD EPYC, AMD EPYC 9R45, Intel Xeon, Intel Xeon 6975P-C).", "PBEsol single point, with a search for lower electronic states, in the DFT code (104 atoms): 13 s on one H100.", "RPBE single point, with a search for lower electronic states, in the DFT code (104 atoms): 14 s on one H100.", "r²SCAN vibrations in the DFT code (104 atoms): 55 s on one H100.", "search for forms and paths on a learned potential (105 atoms): 1,168 s on 16 vCPUs (AMD EPYC).", "r²SCAN single points on proposed structures in the DFT code, 2 runs (105 atoms): 169 to 181 s each on 16 vCPUs (AMD EPYC, AMD EPYC 9R45).", "r²SCAN climbing-image elastic band in the DFT code, 3 runs (105 atoms): 26 to 44 s each on one H100.", "r²SCAN climbing-image elastic band in the DFT code, 3 runs (105 atoms): 381 to 677 s each on 16 vCPUs (AMD EPYC, Intel Xeon 6975P-C, Intel Xeon Platinum 8488C).", "r²SCAN relaxation (105 atoms): 10 s on one H100.", "PBEsol single point, with a search for lower electronic states, in the DFT code, 10 runs (105 atoms): 84 to 244 s each on 16 vCPUs (AMD EPYC, AMD EPYC 9755, Intel Xeon, Intel Xeon 6975P-C).", "RPBE single point, with a search for lower electronic states, in the DFT code, 10 runs (105 atoms): 124 to 446 s each on 16 vCPUs (AMD EPYC, Intel Xeon, Intel Xeon 6975P-C, Intel Xeon Platinum 8259CL, Intel Xeon Platinum 8488C).", "r²SCAN single point, with a search for lower electronic states, in the DFT code, in which at least one calculation stopped for want of memory, 2 runs (105 atoms): 1,189 to 1,619 s each on 16 vCPUs (AMD EPYC 9755, Intel Xeon).", "r²SCAN single point, with a search for lower electronic states, in the DFT code, 2 runs (105 atoms): 51 to 56 s each on one H100.", "r²SCAN vibrations, for some of the atoms, in the DFT code, 11 runs (105 atoms): 102 to 123 s each on one H100."]}